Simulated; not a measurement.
{"reaction": "Cu(OH) → Cu + OH", "what": "Loss of OH from hydroxocopper as a radical, in the gas", "ligands": {"OH": "hydroxo"}, "about": "Each species is calculated as one uncharged molecule in vacuum, in its lowest form found, whatever its form in a real solid, liquid or vapour. Molecules are chosen to fill series, and some have never been made.", "series": ["Loss of OH from M(OH) as a radical, in the gas", "Loss of X from CuX as a radical, in the gas"], "method": {"program": "The DFT code, in Gaussian basis sets, with all electrons and scalar relativity (X2C).", "structures": "Shapes, conformers and spins were searched with the learned potential OrbMol-v2. The lowest few of each spin were then relaxed in PBE0-D3(BJ), which also gave the harmonic vibrations. That used x2c-TZVPPall on C and H, and the energies' basis on other atoms.", "energies": "Single points on those structures, each with a search for lower electronic states, in x2c-TZVPPall (quadruple zeta from K on) with added diffuse functions, and with no counterpoise correction. Open shells are unrestricted, and so is a singlet where that lowers it. Each species has the spin that is lowest in ωB97M-V, which is the main method. ωB97M(2) is a double hybrid. Its second-order term can fail badly for a partly filled d shell, above all in the first row.", "CCSD(T)": "On restricted Hartree–Fock orbitals, in x2c-TZVPPall, plus MP2's change on going to x2c-QZVPPall with added diffuse functions. Hf to Hg instead have cc-pwCVTZ-PP and cc-pwCVQZ-PP, with core potentials. The valence is correlated, with any shells just under it, and the rest is frozen. It isn't extrapolated to a complete basis. Where CCSD(T)'s reference wasn't Hartree–Fock's lowest determinant, both runs of MP2 kept that reference, by maximum overlap. ", "thermal_terms": "An ideal gas at 1 bar, of rigid rotors with PBE0-D3(BJ)'s unscaled harmonic vibrations. The entropy of modes under about 100 cm⁻¹ is damped by Grimme's formula. Only one conformer counts, so entropies and free energies of floppy molecules are rough. All the methods share these terms, and the spin–orbit shift.", "charges_and_bond_orders": "Intrinsic charges and spin populations come from the DFT code's own form of intrinsic atomic orbitals, and bond orders are Wiberg–Mayer indices in similar orbitals.", "spin_orbit_coupling": "Only degenerate radicals' first-order lowering is counted, from their PBE0 orbitals, or for a free atom from the DFT code's built-in PBE atom."}, "check_against_measurements": "This reaction counts as unchecked, as the check had too few cases like it. On 30 measured transition metals' bond enthalpies (nearly all to F, Cl or methyl, and none of them to Zr or Hf), ωB97M-V is off by a mean of 18 kJ/mol (4.8%), and passes the marks that were set beforehand.", "check_of_the_search": "Of 139 random reactions that were searched again, with 2.5 times the effort and other random starts, 0 of 263 species and 2 of 32 saddles came out over 4 kJ/mol lower. The largest fall in a barrier was 41 kJ/mol (13%). The reaction enthalpies moved by a mean of 0.1 kJ/mol (0.04%). That leaves out 1 whose repeat hadn't ended.", "doubts": ["Some of these results are doubtful; see the notes after them."], "products_less_reactants": {"enthalpy_at_298_K_kJ_per_mol": {"ωB97M-V": 312.6, "PBE0-D3(BJ)": 290.5, "r²SCAN-D4": 314.4, "ωB97M(2)": 318.8, "CCSD(T)": 316.8}, "agreement": "The 5 values agree on its sign. They span 28 kJ/mol, or 9% of ωB97M-V's.", "its_parts_kJ_per_mol": {"ωB97M-V electronic energy": 317.7, "spin–orbit shift": -0.8, "PBE0-D3(BJ) zero-point energy": -9.2, "heating to 298 K": 4.9}, "PBE0-D3(BJ)_entropy_at_298_K_J_per_mol_K": 105, "ωB97M-V_Gibbs_energy_at_1_bar_kJ_per_mol": {"298 K": 281, "500 K": 259, "700 K": 237}, "D3(BJ)_dispersion's_part_of_PBE0's_value_kJ_per_mol": 1.7}, "the_broken_bond_in_PBE0-D3(BJ)": {"ligand": "OH", "distances_Å": {"Cu–O": 1.763}, "bond_order": 0.73, "relaxed_force_constant_N_per_m": 310, "ligand's_intrinsic_charge_e": -0.61, "ligand's_Bader_charge_e": -0.56, "electronic_energy_to_part_the_unrelaxed_fragments_kJ_per_mol": 296, "their_relaxation_afterwards_kJ_per_mol": {"the rest": 0, "the ligand": 0}}, "ceilings_on_the_rate": {"method": "A rough ceiling, as no path was searched: the equilibrium constant, times the rate at which the two products would rejoin if every collision of hard spheres 5 Å across did so, and at most kT/h. A barrier to rejoining, a change of spin or the need to line up makes the real rate lower, perhaps by powers of ten. It's the forward rate alone, in the high-pressure limit, so a small molecule at a reactor's pressure can be far slower, and a surface far faster. The rates aren't checked against measurements, and an error of 10 kJ/mol changes one 8-fold at 300 °C. The methods share their entropies, whose error can be tenfold too, and isn't in the spread.", "200 °C": {"log10_of_the_rate_per_s": {"ωB97M-V": -19.0, "PBE0-D3(BJ)": -16.5, "r²SCAN-D4": -19.2, "ωB97M(2)": -19.6, "CCSD(T)": -19.4}, "spread_across_methods_in_powers_of_ten": 3.1, "in_ωB97M-V": {"set_by": "the products' parting", "ΔH_kJ_per_mol": 314, "log10_of_the_prefactor_of_exp(−ΔH/RT)_per_s": 15.7}}, "300 °C": {"log10_of_the_rate_per_s": {"ωB97M-V": -12.9, "PBE0-D3(BJ)": -10.9, "r²SCAN-D4": -13.1, "ωB97M(2)": -13.5, "CCSD(T)": -13.3}, "spread_across_methods_in_powers_of_ten": 2.6, "in_ωB97M-V": {"set_by": "the products' parting", "ΔH_kJ_per_mol": 314, "log10_of_the_prefactor_of_exp(−ΔH/RT)_per_s": 15.7}}, "400 °C": {"log10_of_the_rate_per_s": {"ωB97M-V": -8.7, "PBE0-D3(BJ)": -7.0, "r²SCAN-D4": -8.9, "ωB97M(2)": -9.2, "CCSD(T)": -9.0}, "spread_across_methods_in_powers_of_ten": 2.2, "in_ωB97M-V": {"set_by": "the products' parting", "ΔH_kJ_per_mol": 315, "log10_of_the_prefactor_of_exp(−ΔH/RT)_per_s": 15.7}}}, "species": [{"species": "Cu(OH)", "name": "hydroxocopper", "formula": "HCuO", "spin": "singlet", "spins_tried": ["singlet", "triplet"], "starts_relaxed": {"by the learned potential": 14, "by DFT, until clearly higher": 6}, "in_PBE0-D3(BJ)": {"bonds_to_the_centre": [{"ligand": "OH", "count": 1, "distances_Å": {"Cu–O": 1.763}, "bond_order": 0.73, "relaxed_force_constant_N_per_m": 310, "ligand's_intrinsic_charge_e": -0.61}], "centre's_charge_e": {"intrinsic": 0.61, "Bader": 0.56}, "dipole_moment_D": 3.79, "highest_filled_level_eV": -6.85, "orbital_gap_eV": 4.24, "zero_point_energy_kJ_per_mol": 31.8, "entropy_at_298_K_J_per_mol_K": 245, "strongest_harmonic_infrared_bands_[cm⁻¹,km/mol]": [[634, 40], [802, 72], [3876, 42]], "atoms_Å": "Cu 0.000 0.000 0.000; O -0.950 0.888 -1.190; H -0.386 1.514 -1.651"}}, {"species": "Cu", "name": "copper atom", "formula": "Cu", "spin": "doublet", "⟨S²⟩_in_ωB97M-V": 0.75, "in_PBE0-D3(BJ)": {"centre's_intrinsic_spin_population": 1.0, "dipole_moment_D": 0.0, "highest_filled_level_eV": -5.53, "orbital_gap_eV": 2.73, "zero_point_energy_kJ_per_mol": 0.0, "entropy_at_298_K_J_per_mol_K": 166, "atoms_Å": "Cu 0.000 0.000 0.000"}}, {"species": "OH", "name": "hydroxyl radical", "formula": "HO", "smiles": "[OH]", "spin": "doublet", "⟨S²⟩_in_ωB97M-V": 0.753}], "notes_on_the_results": {"doubts": ["CCSD(T) is unsure for Cu(OH), whose T1 diagnostic is 0.041.", "The DFT code warned of Cu in CCSD(T) (reference not lowest), so that method's value is less sure."]}, "run_times": ["search over shapes, conformers and spins, with the learned potential OrbMol-v2, 2 runs (2 to 3 atoms): 14 to 31 s each on 4 vCPUs (AMD EPYC, Intel Xeon).", "PBE0-D3(BJ) relaxations and vibrations, in the DFT code, 3 runs (1 to 3 atoms): 5 to 84 s each on 4 vCPUs (AMD EPYC).", "single points in four functionals, with PBE0's charges and bond orders, in the DFT code, 3 runs (1 to 3 atoms): 8 to 89 s each on 4 vCPUs (AMD EPYC).", "CCSD(T) in a triple-zeta basis, and MP2 in a quadruple-zeta one, in the DFT code, 4 runs (1 to 3 atoms): 3 to 12 s each on 4 vCPUs (AMD EPYC).", "PBE0-D3(BJ) single points of the two unrelaxed fragments, in the DFT code (1 atoms): 8 s on 4 vCPUs (AMD EPYC)."]}